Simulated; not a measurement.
{"formula": "NiAu2ScO6", "space_group": "C2/c", "property": "plasma frequency and Fermi velocity", "method": {"name": "r²SCAN+U (U = 2.4 eV on Ni)", "program": "The DFT code and BoltzTraP2 26.3.1", "known_error": "In our tests on 28 metals, its plasma frequencies missed the measured ones by 13% in the median and were mostly too high, most of all in the magnets Fe and FeSn, at 1.7 and 2.6 times the measured."}, "notes": ["BoltzTraP2 interpolated the bands from 1630 irreducible k-points. The sums over the Fermi surface are at 300 K, without spin–orbit coupling. The plasma frequency is Drude's, unscreened. All electrons are taken to have one mean free path λ, which isn't calculated. Correlations that make electrons heavier are left out.", "These figures depend on the U, and this method can leave a real Mott insulator metallic.", "These are the figures of the magnetic order that is given, and can change much with that order.", "The remaining notes are on the crystal's structure and ground state.", "r²SCAN+U can choose the wrong magnetic order, or give one to a crystal that really has none."], "caution": "The crystal's structure or ground state is in some doubt; see the notes after the results.", "values": {"plasma_frequency_eV": 1.51, "rms_fermi_velocity_1e5_m_per_s": 1.93, "resistivity_times_mean_free_path_1e-16_ohm_m2": 45.9, "lowest_plasma_frequency_eV": 0.98, "highest_plasma_frequency_eV": 2.15, "resistivity_times_mean_free_path_along_best_axis_1e-16_ohm_m2": 28.2, "resistivity_times_mean_free_path_along_worst_axis_1e-16_ohm_m2": 76.8, "spin_polarisation_of_current_percent": 100}, "structure": {"cell": {"a": 12.358, "b": 7.378, "c": 5.764, "beta": 108.94}, "sites": [["Ni", "4e", 0, 0.2082, 0.25], ["Au", "8f", 0.2457, 0.1405, 0.7379], ["Sc", "4e", 0, 0.6268, 0.25], ["O", "8f", 0.0807, 0.1924, 0.5984], ["O", "8f", 0.0878, 0.4105, 0.1395], ["O", "8f", 0.1884, 0.111, 0.2136]], "relaxed_in": "r²SCAN+U (U = 2.4 eV on Ni)", "starting_structure": "a calculated one from the Alexandria database"}, "ground_state": {"method": "r²SCAN+U", "program": "dft", "energy_above_hull_meV_per_atom": 161, "magnetic_order": "ferromagnetic"}, "notes_on_the_results": {"notes": ["The plasma frequency is 2.15 eV along b, 1.14 at 11° from the normal to the bc plane and 0.98 at 11° from c, with a root mean square of 1.51.", "The resistivity times λ is 28.2 × 10⁻¹⁶ Ω m² along b, 59.4 at 11° from the normal to the bc plane and 76.8 at 11° from c, with a harmonic mean of 45.9.", "The mean plasma frequency is 1.51 eV for the majority spin and 0.00 eV for the minority spin, which add in squares. In these sums the two spins have 0.29 and 0.00 states per eV and atom. With one relaxation time, the current's spin polarisation is 100%, in favour of the majority spin.", "The remaining notes are on the crystal's structure and ground state.", "The crystal comes out as a metal with its U, which suits insulators: a U favours moments, and an order of charges or orbitals that would open a gap can be missed."]}, "run_times": {"this_property": ["r²SCAN+U single point with band energies, 11 runs (20 atoms, 480 k-points, spin-polarised): from 50 s (bands at 84 k-points) to 1.7 min (bands at 320 k-points) on 16 vCPUs (AMD EPYC), summing to 15 min.", "BoltzTraP2, band interpolation and Boltzmann transport, 4 runs (20 atoms, 10 bands): from 3 s (84 irreducible k-points) to 11 s (1,630 irreducible k-points) on 4 vCPUs (AMD EPYC), summing to 22 s.", "Together these used 4.0 vCPU-hours."]}}